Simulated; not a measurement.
{"subject": "Diffusion of one Cl adatom on bare TaC(100)", "series": ["Adatoms on bare TaC(100), in which the adatom changes", "Cl adatoms on bare faces of compounds and semiconductors, in which the substrate changes"], "substrate": "The cell has Ta₃₆C₃₆ and one adatom, in 9.45 × 9.45 Å at 90°, and is 22.2 Å high. The slab was cut from the bulk crystal, with 4 atomic layers. The lowest 2 are held at the bulk's places. Its lattice constants are r²SCAN+rVV10's. The clean slab was relaxed in each semilocal method, also from one random shake, which found nothing lower by over 0.02 eV.", "method": {"r²SCAN+rVV10": "Plane-wave PAW in the DFT code, with a cutoff of 450 eV (the middle of a smooth one), 4 × 4 k-points shifted off Γ, Gaussian smearing of 0.15 eV extrapolated to zero, and a dipole correction. Sites and saddles were run without spin, unless a test of each found a lower magnetic state. Each site and saddle is converged to 0.03 eV/Å on DFT's own forces, and each saddle's DFT curvature along its path is negative or nearly zero, unless a doubt says otherwise. Forces had an SCF tolerance of 1e-6 eV an atom, which is looser than the default. Each energy had the default, and the program's search for lower electronic states.", "rev-vdW-DF2": "Converged in the same way in the same cell, with a cutoff of 420 eV. Its points began at r²SCAN+rVV10's, and it had no search of its own for other sites or paths.", "RPBE": "Converged in the same way in the same cell, with a cutoff of 420 eV. Its points began at r²SCAN+rVV10's, and it had no search of its own for other sites or paths.", "search": "The learned potential PET-MAD-S v1.6.0, corrected to this case's 12 r²SCAN+rVV10 points, proposed the structures. From 6 unlike places it found 1 site and traced 1 path between sites. Exchange with the surface's atoms isn't covered. Every energy here is DFT's, but which sites a saddle joins, and the stability of each point in other directions, rest on that corrected potential.", "left_out": "The energies have no zero-point or thermal part, and no spin–orbit coupling. The cell is neutral, and the surface has no defects but those named."}, "known_errors": ["Against 87 measured barriers on flat faces, mostly of metals, r²SCAN+rVV10's median error is 26% (0.08 eV), more often too high than too low, which misses our mark of 20%. Between cases that share an adatom or a substrate and differ by over 0.1 eV, it has the right order in 169 of 186 pairs, with a mean error of 47% of the mean difference. The measurements have errors too, and those of different laboratories sometimes differ severalfold. Only 9 of them aren't on metals (Ge(001), Si(001), TiO2(110), graphene), and there the median error is 31% (0.09 eV), or 26% in PBEsol.", "Against 26 measured adsorption energies of metal atoms, nearly all on metals, r²SCAN+rVV10's median error is 26% (0.53 eV; always guessing the measured median gives 15%), and it binds too strongly in 21. That misses our mark of 10%.", "A harder search from other starts, begun on another potential, was made for 19 random cases of this sort (4 slower ones, on the less symmetric faces above all, had not ended, and may do worse). It changed 1 of 18 barriers by over 0.03 eV (+0.12 eV), and 3 more had a value in only one of the searches. Rearranged structures are only met by chance, and it met one over 0.1 eV below the usual search's lowest in 4 of those cases. In one its lowest site was 0.1 eV (3%) lower.", "Thicker or wider slabs of this sort weren't tried with an adatom."], "meanings": "An adsorption energy is from the clean slab and the free atom, and is negative where the atom binds. A barrier for hopping is the highest saddle on the lowest route that was found from the adatom's lowest site to a copy of it, less that site's energy. A structure counts as rearranged, and not as a site, if an atom of the slab has left its place, or if the adatom lies over 2 Å below where it would touch the slab from above (by covalent radii).", "energies_eV": {"barrier for hopping, in the easiest direction": {"r²SCAN+rVV10": 0.528, "rev-vdW-DF2": 0.468, "RPBE": 0.531}, "adsorption energy": {"r²SCAN+rVV10": -4.04, "rev-vdW-DF2": -3.877, "RPBE": -3.512}}, "agreement_between_methods": ["The barrier for hopping spans 0.063 eV among these 3 methods, or 12% of their mean size.", "The adsorption energy spans 0.528 eV among these 3 methods, or 14% of their mean size.", "They agree on the sign of each energy that more than one of them gives."], "rates_per_second": {"about": "At 25, 100, 250 and 400 °C, for crossing one copy of that saddle from the site that its barrier counts from, by transition-state theory with no tunnelling or recrossing. Every method takes r²SCAN+rVV10's prefactors, which treat the adatom alone, on a held slab, as a quantum harmonic oscillator. The prefactors haven't been checked against measurements, and an error of 0.1 eV in a barrier changes a rate 49-fold at 25 °C and 5.6-fold at 400 °C.", "hopping, in the easiest direction": {"prefactor": "2.9e12, 2.9e12, 2.9e12, 2.8e12 (from vibrations of 2.8, 2.8 and 8.8 THz at the site, and 3.8 and 6.2 THz across the saddle)", "r²SCAN+rVV10": "3.5e3, 2.1e5, 2.3e7, 3.2e8", "rev-vdW-DF2": "3.6e4, 1.4e6, 8.9e7, 8.9e8", "RPBE": "3.1e3, 1.9e5, 2.2e7, 3.0e8", "fastest_over_slowest": "12, 7.1, 4, 3"}}, "routes_in_r²SCAN+rVV10": {"barrier for hopping, in the easiest direction": "Routes of this height span the whole plane. On the corrected potential one of them has 1 move, of 3.1 Å, and advances by (3.1, 0.0) Å."}, "sites_and_saddles_in_r²SCAN+rVV10": {"lowest site": {"nearest_neighbours_A": "1 Ta at 2.40", "height_over_the_clean_slab's_outermost_atom_A": 2.45, "most_displaced_atom_of_the_slab": "Ta, by 0.23 Å", "adatom's_Bader_charge_e": -0.66, "adatom's_Hirshfeld_moment_muB": 0.0, "change_in_the_work_function_eV": 0.79, "atoms_around_the_adatom_A": "Cl 0.00 0.00 0.00; Ta 0.00 0.00 -2.40; C -1.58 -1.58 -2.48; C 1.58 -1.58 -2.48; C -1.58 1.59 -2.48; C 1.58 1.59 -2.48; Ta 0.00 -3.15 -2.62; Ta -3.16 0.00 -2.62; Ta 3.16 0.00 -2.62; Ta 0.00 3.16 -2.62"}, "saddle of the hop": {"energy_over_the_lowest_site_eV": 0.528, "nearest_neighbours_A": "2 Ta at 2.79", "height_over_the_clean_slab's_outermost_atom_A": 2.24, "most_displaced_atom_of_the_slab": "C, by 0.14 Å", "adatom's_Bader_charge_e": -0.69, "adatom's_Hirshfeld_moment_muB": 0.0, "change_in_the_work_function_eV": 0.77, "adatom's_rough_share_of_the_motion_along_the_path": 0.95, "atoms_around_the_adatom_A": "Cl 0.00 0.00 0.00; Ta 1.55 0.00 -2.32; Ta -1.55 0.00 -2.32; C 0.00 -1.63 -2.37; C 0.00 1.63 -2.37; C 3.14 -1.57 -2.22; C -3.14 -1.57 -2.22; C 3.14 1.58 -2.22; C -3.14 1.58 -2.23"}}, "clean_surface": {"work_function_eV": {"r²SCAN+rVV10": 3.59, "rev-vdW-DF2": 3.88, "RPBE": 3.41}, "top_layer's_d_band_centre_from_the_Fermi_level_eV": {"r²SCAN+rVV10": {"Ta": 0.7}}}, "free_atom": {"moment_muB": {"r²SCAN+rVV10": 1.0, "rev-vdW-DF2": 1.0, "RPBE": 1.0}}, "run_times": ["r²SCAN+rVV10 relaxation of a clean slab (72 atoms): 499 s on 16 vCPUs (AMD EPYC).", "search for sites and paths on the learned potential PET-MAD-S v1.6.0 (73 atoms): 68 s on 8 vCPUs (AMD EPYC).", "r²SCAN+rVV10 single points that steer the search in the DFT code, 2 runs (73 atoms): 125 to 468 s each on 16 vCPUs (AMD EPYC 9755).", "search for sites and paths on the learned potential PET-MAD-S v1.6.0, corrected to the DFT points so far, 2 runs (73 atoms): 116 to 159 s each on 8 vCPUs (AMD EPYC, Intel Xeon).", "r²SCAN+rVV10 points that settle a minimum, and its search for lower states, in the DFT code (73 atoms): 506 s on 16 vCPUs (AMD EPYC).", "r²SCAN+rVV10 points that settle a saddle, and its search for lower states, in the DFT code (73 atoms): 1,327 s on 16 vCPUs (Intel Xeon).", "r²SCAN+rVV10 single point of a clean slab, with the search for lower states, in the DFT code (72 atoms): 606 s on 16 vCPUs (Intel Xeon).", "r²SCAN+rVV10 states of a free atom in the DFT code (1 atoms): 175 s on 8 vCPUs (AMD EPYC).", "r²SCAN+rVV10 single points for the adatom's vibrations in the DFT code, 2 runs (73 atoms): 548 to 1,096 s each on 16 vCPUs (AMD EPYC 9755, Intel Xeon).", "rev-vdW-DF2 relaxation of a clean slab, 2 runs (72 atoms): 44 to 298 s each on 16 vCPUs (AMD EPYC).", "rev-vdW-DF2 single point of a clean slab, with the search for lower states, in the DFT code (72 atoms): 289 s on 16 vCPUs (AMD EPYC).", "rev-vdW-DF2 states of a free atom in the DFT code (1 atoms): 169 s on 8 vCPUs (AMD EPYC 9755).", "rev-vdW-DF2 points that settle a minimum, and its search for lower states, in the DFT code (73 atoms): 288 s on 16 vCPUs (AMD EPYC).", "rev-vdW-DF2 points that settle a saddle, and its search for lower states, in the DFT code (73 atoms): 944 s on 16 vCPUs (Intel Xeon).", "RPBE relaxation of a clean slab, 2 runs (72 atoms): 25 to 300 s each on 16 vCPUs (AMD EPYC).", "RPBE single point of a clean slab, with the search for lower states, in the DFT code (72 atoms): 260 s on 16 vCPUs (AMD EPYC).", "RPBE states of a free atom in the DFT code (1 atoms): 31 s on 8 vCPUs (AMD EPYC).", "RPBE points that settle a minimum, and its search for lower states, in the DFT code (73 atoms): 1,596 s on 16 vCPUs (Intel Xeon).", "RPBE points that settle a saddle, and its search for lower states, in the DFT code (73 atoms): 314 s on 16 vCPUs (AMD EPYC)."]}